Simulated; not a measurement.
{"formula": "Rh2SnSi", "space_group": "Pmmn", "property": "Mössbauer parameters", "of": {"nucleus": "119Sn"}, "method": {"name": "r²SCAN", "program": "dft", "known_error": "In our tests its isomer shifts missed 27 measured ones by 0.12 mm/s on average, and its splittings were typically a quarter off, and too large for tin(II)."}, "notes": ["The parameters are for atoms at rest. Velocities are for the γ ray of 23.87 keV. The splitting has the sign of eQVzz, for the excited level's tabulated quadrupole moment Q of −132 mb (Stone, IAEA, INDC(NDS)-0833, 2021).", "The isomer shift is against CaSnO₃ or SnO₂, from the density at the nucleus by a straight line that is fitted to the measured shifts of 27 sites. How well it ranks similar crystals hasn't been tested.", "Spin–orbit coupling is left out, which can move the gradients at and beside Sn. In our tests it moved some heavy elements' by next to nothing, and Bi's in Bi₂Se₃ by over half.", "Where the asymmetry is near 1, the signs and Vzz's axis say little."], "structure": {"origin_choice": 2, "cell": {"a": 3.659, "b": 5.664, "c": 6.35}, "sites": [["Rh", "4e", 0.25, 0.0021, 0.1935], ["Sn", "2a", 0.25, 0.25, 0.5703], ["Si", "2b", 0.25, 0.75, 0.8933]], "relaxed_in": "r²SCAN", "starting_structure": "a calculated one from the Open Quantum Materials Database"}, "values": {"sites": {"Sn": {"isomer_shift_mm_per_s": 1.82, "quadrupole_splitting_mm_per_s": 1.0, "Vzz_1e21_V_per_m2": -10.9, "asymmetry": 0.82, "Vzz_axis": "along c"}}}, "ground_state": {"method": "r²SCAN", "program": "dft", "energy_above_hull_meV_per_atom": 0, "magnetic_order": "none"}, "notes_on_the_results": {"notes": ["By Löwdin's projections, Sn's valence shell holds 1.42 s and 2.50 p electrons, of which the p orbital along the axis of Vzz holds 0.91 electrons, and the two across it 0.80 each on average. These counts move charge from anions to cations, so they compare only between sites with like neighbours, and to about 0.03 electron. In our tests an imbalance of under 0.2 electron followed the gradient poorly. In a few test crystals an s electron was worth about +3.6 mm/s of shift, and a p electron −0.4."]}, "run_times": {"this_property": ["r²SCAN single point with electric field gradients, 2 runs (8 atoms): 14 s (1,344 k-points) and 19 s (2,880 k-points) on 16 vCPUs (AMD EPYC).", "r²SCAN single point (8 atoms, 672 k-points): 31 s on 4 vCPUs (AMD EPYC).", "Together these used 11 vCPU-minutes."]}}